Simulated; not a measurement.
{"formula": "CdSO4·H2O", "space_group": "P2_1/c", "property": "point defect", "of": {"defect": "C on O's site", "site": ["O", "4e", 0.1135, 0.7356, 0.6148]}, "method": {"name": "r²SCAN supercell at one k-point, searched from several starting structures in PBEsol, corrected for its size, and set against HSE06's band edges", "program": "VASP 6.6.1, with our DFT code for the band edges and the permittivity, and pydefect 0.10.1 for the correction", "known_error": "Twenty-four acceptors' levels were 0.26 eV from measured ones on average, and mostly too deep; formation energies were 0.5 eV off for Schottky and Frenkel pairs, nearly all in halides, and a like calculation of neutral oxygen vacancies was 0.8 eV off."}, "notes": ["The remaining notes are on the crystal's structure and ground state.", "The gap in r²SCAN is typically 20 to 30% too narrow, by our tests."], "caution": "Some of these results are doubtful; see the notes after them.", "structure": {"cell": {"a": 7.646, "b": 7.438, "c": 8.168, "beta": 122.5}, "sites": [["Cd", "4e", 0.2162, 0.2389, 0.4547], ["H", "4e", 0.2071, 0.5199, 0.6908], ["H", "4e", 0.4267, 0.0696, 0.3003], ["S", "4e", 0.2562, 0.6185, 0.2425], ["O", "4e", 0.1135, 0.7356, 0.6148], ["O", "4e", 0.1328, -0.0001, 0.7885], ["O", "4e", 0.2771, 0.098, 0.235], ["O", "4e", 0.3302, 0.5142, 0.1349], ["O", "4e", 0.4351, 0.6979, 0.4161]], "relaxed_in": "r²SCAN", "starting_structure": "a calculated one from the Materials Project"}, "values": {"host_band_gap_eV": 5.62, "stable_charges": [2, 1, 0, -1, -2], "transition_levels": [{"charges": "+2/+1", "above_valence_band_eV": 1.94, "below_conduction_band_eV": 3.68}, {"charges": "+1/0", "above_valence_band_eV": 2.75, "below_conduction_band_eV": 2.87}, {"charges": "0/-1", "above_valence_band_eV": 3.69, "below_conduction_band_eV": 1.93}, {"charges": "-1/-2", "above_valence_band_eV": 4.49, "below_conduction_band_eV": 1.13}], "formation_energy_with_fermi_level_at_valence_band_top_eV": {"+2": -0.15, "+1": 1.79, "0": 4.54, "-1": 8.23, "-2": 12.72}, "formation_energy_with_fermi_level_in_mid_gap_eV": 4.54, "growth_for_these_energies": {"favours_the_defect": "most", "chemical_potentials_from_elements_at_0_K_eV": {"C": -0.35, "O": -1.87}, "in_equilibrium_with": ["H₂ gas at 1000 K and 1 bar", "solid CdSO₄ from the Materials Project", "solid CO₂ from the Materials Project"]}, "unpaired_electrons": {"+2": 0, "+1": 1, "0": 0, "-1": 1, "-2": 0}, "capture_of_a_carrier": {"charge_before": 1, "captures": "electron", "zero_phonon_line_eV": 2.87, "relaxation_energy_eV": 1.25, "mean_phonon_energy_meV": 104, "huang_rhys_factor": null, "classical_barrier_to_nonradiative_capture_eV": 0.53, "emission_peak_if_radiative_eV": 1.63, "emission_width_at_300_K_eV": 0.86}}, "ground_state": {"method": "r²SCAN", "program": "our DFT code", "energy_above_hull_meV_per_atom": 0, "magnetic_order": "none"}, "notes_on_the_results": {"notes": ["Charges from +2 to −2 were calculated, in a supercell of 108 atoms whose images lie 10.6 Å apart. There, at one mean-value k-point, away from Γ, VASP relaxed 19 defect structures with PBEsol, and then, with r²SCAN, the best at each charge that the defect held. A relaxation stops, often at its first step in the second functional, once it is predicted to gain under 4 meV more in the first or 8 meV in the second, and that gain is counted. One that runs out of steps may have up to 50 meV left. The size correction (after Kumagai and Oba) uses a static permittivity of 6.5 to 7.8 by axis. Of three sites it is on the one that is lowest at a charge of −2, by 0.21 and 0.55 eV in PBEsol. Its other charges were started only there, and on another site its levels may differ. Of the five sites that O has, only three were calculated.", "Aligned by the mean electrostatic potential, HSE06's valence-band top lies 0.81 eV below r²SCAN's, and its conduction-band bottom 0.42 eV above r²SCAN's, whose gap is 4.39 eV with the supercell's settings. Unless it is said below, a deep level stays put while those edges move, so its depth changes by that edge's shift.", "At a charge of −2, it has 1 H at 1.10 Å and 1 S at 1.65 Å, where O had 1 S at 1.49 Å and 1 H at 1.73 Å, and lies 0.4 Å off the site, and one Cd atom has moved 1.3 Å towards the defect's site. At a charge of −1, with one unpaired electron and 73% of the atoms' spin on one C, it has 1 H at 1.08 Å and 1 S at 1.68 Å, where O had 1 S at 1.49 Å and 1 H at 1.73 Å, and one H atom has moved 1.3 Å off its site. At a charge of 0, it has 1 O at 1.21 Å, where O had 1 S at 1.49 Å and 1 H at 1.73 Å (of which 1 H is now 3.25 Å away and 1 S is now 1.89 Å away), and lies 1.5 Å off the site, and one S atom has moved 1.1 Å off its site. At a charge of +1, with one unpaired electron and 88% of the atoms' spin on one S, three O and one C, it has 1 O at 1.16 Å, where O had 1 S at 1.49 Å and 1 H at 1.73 Å (of which 1 H is now 3.32 Å away and 1 S is now 2.18 Å away), and lies 1.6 Å off the site, and one S atom has moved 1.2 Å off its site. At a charge of +2, it has 1 O at 1.13 Å, where O had 1 S at 1.49 Å and 1 H at 1.73 Å (of which 1 H is now 3.21 Å away and 1 S is now 2.78 Å away), and lies 1.8 Å off the site, and one S atom has moved 1.5 Å off its site.", "At a charge of +1 the defect can capture an electron from the conduction-band bottom, which frees 2.87 eV. The atoms then move, by 4.0 amu^½ Å in mass-weighted distance, and give 1.25 eV to phonons, so the emission peaks at 1.63 eV. Of that relaxation, 0.42 eV is the correction for the cell's size, mostly for the ions' polarisation beyond it. The motion and its forces are only those within the cell. By the forces that set off that motion, the phonons' mean energy is 104 meV, and so the Huang–Rhys factor is 12. That makes the band 0.85 eV wide at half its height in the cold, and 0.86 eV at 300 K. The two states' parabolas cross 0.53 eV up, which is the classical barrier to capture without light. Any error in HSE06's gap passes into these energies. Stiff modes rule the phonons' mean energy, and far softer ones the atoms' motion, so that Huang–Rhys factor can't be trusted. The electron is taken from its band's edge, though by this method it first traps itself in this crystal, by 0.25 eV, which would lower the zero-phonon line by as much. In our tests in GaN, this method's emission peaks were 0.15 to 0.9 eV too low.", "H₂ and O₂ are taken as no richer than at 1000 K and 1 bar, and all else is at 0 K. With the Fermi level less than 0.07 eV above the valence-band top its energy is below zero, so it would form until it had pushed the Fermi level back.", "Only the nearest neighbours are listed, so longer bonds may be left out. HSE06 often makes so wide a gap too narrow, by a few tenths of an eV or, in the widest, by over 2 eV, so levels may lie further from one edge or both than is given, and one just inside the true gap may be missed. The edges' error also passes into the formation energies of charged states, and of those with a shallow or localised carrier."]}, "run_times": {"this_property": ["Our DFT code, r²SCAN single point (36 atoms, 3×3×3 k-mesh): 8 s on 4 vCPUs (AMD EPYC).", "Our DFT code, HSE06 single point (36 atoms, 20 k-points): 95 s on 16 vCPUs (AMD EPYC).", "Our DFT code, r²SCAN single point with band energies (36 atoms, 48 k-points, bands at 4 k-points): 8 s on 16 vCPUs (AMD EPYC).", "Our DFT code, r²SCAN DFPT Γ-point phonons, permittivity and Born charges with their ground state (36 atoms, 3×3×3 k-mesh, further k-points of its own for the field's response): 82 s on 16 vCPUs (AMD EPYC).", "pydefect, finite-size charge corrections, 22 runs: 2 to 3 s each on 4 vCPUs, summing to 46 s.", "Its runs, timed or not, include those on the perfect crystal, and any on an element, but not those behind its hull of competing phases."]}}